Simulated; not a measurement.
{"formula": "K4Pa3UO12", "space_group": "Im-3m", "property": "refractive index and optical absorption", "method": {"name": "r²SCAN by independent particles, moved to HSE06's gap, without excitons, local fields, phonons or spin–orbit coupling", "program": "dft", "known_error": "We have no test on magnets, and in our tests on 54 other crystals with direct gaps over 1.2 eV, it missed the refractive index measured below the gap by 3% on average."}, "notes": ["Spin–orbit coupling, which is left out, splits a partly filled f shell, and may change the gap and this spectrum markedly.", "The onsets share the error of HSE06's gap. We have no test on such magnets, and in our tests on four magnetic dioxides of actinides HSE06 missed the measured gap by 0.3 eV on average.", "The remaining notes are on the crystal's structure and ground state.", "Few compounds of Pa have been made, so a missing competing phase is likelier than usual.", "A partly filled 5f shell has several states in r²SCAN, and a calculation can end in one that is up to 0.1 eV per atom above the lowest, with another gap and another ranking of the magnetic orders.", "The ground state's moments on uranium are the spins alone, without the orbital moments that spin–orbit coupling brings. The real moments on uranium, and their order, may be quite different, or they may vanish.", "r²SCAN puts the filled 5f levels of uranium too high and the empty ones too low, so the real gap may be much wider than r²SCAN's, as it was by 1.5 to 2 eV in our tests of three dioxides.", "With spin–orbit coupling a gap in r²SCAN is usually too narrow, so it needn't be nearer the real one than the gap without.", "r²SCAN can choose the wrong magnetic order, or give one to a crystal that really has none."], "caution": "The crystal's structure or ground state is in some doubt; see the notes after the results.", "values": {"refractive_index_at_long_wavelengths": 1.89, "electronic_permittivity": 3.59, "refractive_index_at_589_nm": 1.93, "abbe_number": 41, "onset_of_direct_absorption_at_1_per_μm_eV": 6.15, "onset_above_band_gap_eV": 2.13, "onset_of_direct_absorption_at_10_per_μm_eV": 6.2, "direct_absorption_at_589_nm_per_μm": 0, "efficiency_of_an_ideal_solar_cell_0.5_μm_thick_by_direct_absorption_percent": 0.0}, "structure": {"cell": {"a": 8.687}, "sites": [["K", "8c", 0.25, 0.25, 0.25], ["Pa", "6b", 0, 0.5, 0.5], ["U", "2a", 0, 0, 0], ["O", "12d", 0.25, 0, 0.5], ["O", "12e", 0.2486, 0, 0]], "relaxed_in": "r²SCAN", "starting_structure": "a calculated one from the Alexandria database"}, "ground_state": {"method": "r²SCAN", "program": "dft", "energy_above_hull_meV_per_atom": 1, "magnetic_order": "ferromagnetic", "kind_of_order_is_decided_in_this_method": false}, "notes_on_the_results": {"notes": ["Every transition is moved up by 2.20 eV, which makes the least direct gap 4.02 eV, as in HSE06. That is also its band gap. The calculated cell is nearly 4 copies of a smaller one, whose bands it folds together, so the least direct gap here may be an indirect gap of that smaller cell.", "The transition across r²SCAN's least direct gap, at H in this cell's folded zone, is forbidden or nearly so: its Kane energy 2|p|²/m is under 0.01 eV. The first transition at that point whose mean Kane energy is 1 eV or more lies 2.18 eV higher.", "Direct absorption that is under 1 per μm, but can still matter in a thick piece, begins at the least direct gap of 4.02 eV.", "Up to 11 eV, the mean ε₂, smoothed by 0.1 eV, has peaks of 4.2 at 6.7 eV, 8.5 at 8.4 eV and 4.3 at 10.0 eV.", "The shift exceeds the gap that it corrects, so the strength of the absorption near the edge is uncertain. Where that absorption is strong, the index is uncertain too, even at long wavelengths. In a magnet one shift for all transitions is crude, and those within an ion's own shell, which colour many such crystals, are missing. With Pa and uranium, spin–orbit coupling could lower the edge by anything from almost nothing to about 1.2 eV, and no value from this spectrum is corrected for that. If p, d or f levels of Pa and uranium form a band edge, spin–orbit coupling mixes them, which can brighten a weak or forbidden transition, though not one that parity forbids. r²SCAN misplaces the f levels of Pa and uranium, so the transitions from or to them are unreliable.", "The remaining notes are on the crystal's structure and ground state.", "The magnetic order is undecided, since the lowest states are too close to rank with confidence. The spins lie 7.5 Å or more apart and hardly couple, so they would be paramagnetic at all but the lowest temperatures."]}, "run_times": {"this_property": ["HSE06 single point with band energies, 2 runs (20 atoms, 3×3×3 k-mesh, bands at 3 k-points, spin-polarised): 1.8 to 2.3 min each on 16 vCPUs (AMD EPYC).", "PBEsol+U single point, 2 runs (20 atoms, 2×2×2 k-mesh, spin-polarised): 12 to 14 s each on 4 vCPUs.", "PBEsol+U search for the lowest filling of the orbitals (20 atoms, 2×2×2 k-mesh, spin-polarised, light settings): 99 s on 4 vCPUs (Intel Xeon).", "r²SCAN single point with independent-particle optics, 2 runs (20 atoms, 6×6×6 k-mesh, spin-polarised): 19 s (1 k-point for the optics, 79 empty bands) and 4.1 min (115 empty bands, k·p interpolation between the k-points) on 16 vCPUs (AMD EPYC).", "Together these used 2.4 vCPU-hours."]}}